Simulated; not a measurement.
{"formula": "MnS", "space_group": "F-43m", "property": "the optical frequencies, with the atoms that move in each", "method": {"name": "lattice dynamics at Γ, starting from the crystal as relaxed in rVV10", "program": "VASP 6.6.1", "run_in": "rVV10", "as_run": ["VASP calculated the vibrations at Γ from displacements in rVV10, for the relaxed crystal, in its magnetic order and averaged over that order's domains."], "in_general": "The harmonic frequencies at the zone centre of the primitive cell are calculated in the ground state's own method and magnetic order, for a metal or an insulator. They leave out the longitudinal shift, anharmonicity and the rest of the zone, so they can't show that a crystal is stable. Against 15 or more crystals' measurements, r²SCAN's and HSE06's highest frequency was typically 2 or 3% off, more if soft. Our DFT code gives the force constants, or VASP the forces on displaced atoms, from which our own scripts take them. The scripts impose the crystal's symmetry and the acoustic sum rule, and find the modes."}, "notes": ["VASP calculated the vibrations at Γ from displacements in rVV10, for the relaxed crystal, in its magnetic order and averaged over that order's domains."], "structure": {"cell": {"a": 5.473}, "sites": [["Mn", "4a", 0, 0, 0], ["S", "4c", 0.25, 0.25, 0.25]], "relaxed_in": "rVV10", "starting_structure": "a measured one from the Crystallography Open Database"}, "values": {"lowest_optical_vibration_at_Γ_in_cm⁻¹": 288, "highest_vibration_at_Γ_without_the_longitudinal_shift_in_cm⁻¹": 288}, "notes_on_the_results": {"notes": ["Optical vibrations at Γ in cm⁻¹: 288 (×3). Its kinetic energy is 63% S and 37% Mn. In a polar crystal these are the transverse frequencies.", "Each element's frequency in cm⁻¹, if one of its atoms moved in every primitive cell, all in step, with the other atoms held, as a root mean square over sites and directions: Mn 175 and S 229. That leaves out the forces between an atom and its own copies, the nearest 3.9 Å away, so an atom that moved alone could be far faster. The root mean square of all the frequencies at Γ, with the three acoustic ones as zero, is 203 cm⁻¹."]}, "run_times": {"this_calculation": ["VASP, rVV10 forces in one displaced cell for Γ phonons, 4 runs (8 atoms, 147 k-points, spin-polarised): 5.3 to 7.2 min each on 16 vCPUs (Intel Xeon), summing to 24 min."]}}